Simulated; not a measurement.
{"formula": "SrCa2Ag2", "space_group": "P4/mbm", "property": "relaxed structure and formation energy", "method": {"name": "r²SCAN", "program": "dft", "known_error": "On alloys and other crystals with few anions or none in our tests, it missed measured formation enthalpies by 0.05 eV per atom and volumes by 1.5% on average. Its competing phases and elements may have used any of our builds. Put on one zero, their energies agreed within 0.13 meV per atom in nine of ten, but about one magnetic run in fifty ended in another state."}, "notes": ["A learned potential took the relaxation's first steps, and DFT finished it. No distortion of lower symmetry was looked for, except any that an order of spins or orbitals brings, so the crystal may be unstable against one.", "The hull is built from a list of measured and predicted phases of these elements, in the same method. Most of those were relaxed by a learned potential and then loosely by DFT, which in a few left the potential's cell as it was.", "In our tests the cohesive energies of 22 transition metals missed by 0.4 eV per atom on average, and a compound carries its elements' errors in proportion.", "The states at the Fermi level are averaged over about 0.1 eV.", "The formation energy is relative to fcc Sr (ferromagnetic in r²SCAN, unlike the real metal; the moments lower that metal by about 8 meV per Sr atom), fcc Ca and fcc Ag.", "Our list of phases has no other structure of this formula, so none was compared."], "values": {"formation_energy_eV_per_atom": -0.224, "energy_above_hull_meV_per_atom": 36, "cohesive_energy_eV_per_atom": 2.56, "band_gap_eV": 0.0, "states_at_fermi_level_per_eV_per_atom": 0.89, "unenhanced_sommerfeld_coefficient_mJ_per_K2_per_mol_of_atoms": 2.11, "density_g_per_cm3": 4.16, "volume_Å3_per_atom": 30.61, "magnetic_order": "none", "dimensions_of_bonding": 3, "is_polar": false, "nearest_neighbours_Å": {"Ag–Ag": 2.89, "Ca–Ag": 3.25, "Sr–Ag": 3.31}, "neighbours": {"Sr": "4 Ag at 3.31 Å and 8 Ca at 3.83 Å [distorted cuboctahedron]", "Ca": "6 Ag (4 at 3.25 and 2 at 3.37 Å), 1 Ca at 3.79 Å and 4 Sr at 3.83 Å", "Ag": "1 Ag at 2.89 Å, 6 Ca (4 at 3.25 and 2 at 3.37 Å) and 2 Sr at 3.31 Å"}, "lowest_mixture_of_other_formulas": [{"formula": "Sr2Ca3Ag4", "space_group": "P2_1/c", "share_of_atoms": 0.654, "formation_energy_eV_per_atom": -0.283, "structure_is_from": "Alexandria"}, {"formula": "Ca5Ag3", "space_group": "I4/mcm", "share_of_atoms": 0.291, "formation_energy_eV_per_atom": -0.257, "structure_is_from": "the Materials Project"}, {"formula": "Sr", "share_of_atoms": 0.054}], "energy_above_that_mixture_meV_per_atom": 36}, "structure": {"cell": {"a": 8.337, "c": 4.405}, "sites": [["Sr", "2a", 0, 0, 0], ["Ca", "4h", 0.1608, 0.6608, 0.5], ["Ag", "4g", 0.3774, 0.8774, 0]], "relaxed_in": "r²SCAN", "before_relaxation": {"source": "a calculated one from the Alexandria database", "space_group": "P4/mbm", "cell": {"a": 8.4, "c": 4.387}, "sites": [["Sr", "2a", 0, 0, 0], ["Ca", "4h", 0.1607, 0.6607, 0.5], ["Ag", "4g", 0.3753, 0.8753, 0]]}}, "notes_on_the_results": {"notes": ["No lower state came from starting with parallel spins."]}, "run_times": {"relaxation_and_ground_state": ["The learned potential PET-MAD, first guess at the structure, which DFT may not use (10 atoms): 10 s on 4 vCPUs (AMD EPYC).", "r²SCAN single point, 5 runs (10 atoms): from 10 s (108 k-points, light settings) to 30 s (108 k-points, spin-polarised, light settings) on 4 vCPUs (AMD EPYC), summing to 1.8 min.", "r²SCAN relaxation (10 atoms, 160 k-points, 4 steps): 9 s on 16 vCPUs (AMD EPYC).", "r²SCAN single point with band energies (10 atoms, 160 k-points, bands at 84 k-points): 10 s on 16 vCPUs (AMD EPYC).", "Together these used 13 vCPU-minutes."]}}